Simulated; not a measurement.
{"formula": "CeAl", "space_group": "Cmcm", "property": "electric field gradients and quadrupole couplings", "method": {"name": "r²SCAN", "program": "dft", "known_error": "In our tests on 74 crystals, none a known magnet or with a U, 83 quadrupole couplings lay typically 10% from the measured ones, but small ones can be far off, and in four salts with nearly degenerate d orbitals Fe's Mössbauer splittings were mostly 1.6 to 3 times too large."}, "notes": ["The gradients are for atoms at rest. Vzz is the tensor's principal value of largest size. A coupling is the size of eQVzz/h, for the isotope's tabulated quadrupole moment Q (Stone, IAEA, INDC(NDS)-0833, 2021). A site's number counts its element's sites in the structure's order.", "Spin–orbit coupling is left out, which can move the gradients at and beside Ce. In our tests it moved some heavy elements' by next to nothing, and Bi's in Bi₂Se₃ by over half.", "The remaining notes are on the crystal's structure and ground state.", "r²SCAN leaves the 4f electron of trivalent Ce at the Fermi level, which can make an insulator a metal. A partly filled 4f shell has several states in r²SCAN, and a calculation can end in one that is up to 0.1 eV per atom above the lowest.", "r²SCAN can give a metal moments that are too large, or that the real one lacks, and can choose the wrong order."], "caution": "Some of these results are doubtful; see the notes after them.", "values": {"sites": {"Ce": {"Vzz_1e21_V_per_m2": null}, "Al1": {"Vzz_1e21_V_per_m2": 1.07, "asymmetry": 0.58, "isotope": "27Al", "quadrupole_coupling_size_MHz": 3.8, "highest_NQR_line_MHz": 1.08}, "Al2": {"Vzz_1e21_V_per_m2": 1.82, "asymmetry": 0.91, "Vzz_axis": "along b", "isotope": "27Al", "quadrupole_coupling_size_MHz": 6.44, "highest_NQR_line_MHz": 1.73}}}, "structure": {"cell": {"a": 9.305, "b": 7.648, "c": 5.626}, "sites": [["Ce", "8g", 0.1803, 0.3348, 0.25], ["Al", "4a", 0, 0, 0], ["Al", "4c", 0, 0.6924, 0.25]], "relaxed_in": "r²SCAN", "starting_structure": "a calculated one from the Materials Project"}, "ground_state": {"method": "r²SCAN", "program": "dft", "energy_above_hull_meV_per_atom": 13, "magnetic_order": "ferromagnetic", "kind_of_order_is_decided_in_this_method": false}, "notes_on_the_results": {"notes": ["In 10²¹ V/m², Vzz comes out as −11.3 (asymmetry 0.22) at Ce. That isn't given as a value, since the f shell may be partly filled, and this calculation can't be relied on for which of its orbitals are filled.", "At Al1, a coarser mesh of k-points changes the gradient by 6%.", "By Löwdin's projections, Al1's p orbital along the axis of Vzz holds 0.68 electrons, and the two across it 0.79 each on average; Al2's p orbital along the axis of Vzz holds 0.67 electrons, and the two across it 0.78 each on average. These counts move charge from anions to cations, so they compare only between sites with like neighbours, and to about 0.03 electron. In our tests an imbalance of under 0.2 electron followed the gradient poorly.", "The gradients are those of the magnetic state, whose order, uneven filling of the orbitals or slight distortion can give a site a gradient or an asymmetry that the structure's symmetry forbids. Where it makes a site's atoms differ, the largest is given. Vzz runs from +1.01 to +1.07 at Al1 and from +1.73 to +1.82 at Al2. An NQR line leaves out the hyperfine field of that order, which would split it.", "Where the asymmetry is near 1, Vzz's sign and axis say little.", "The remaining notes are on the crystal's structure and ground state.", "A distortion to a lower symmetry shifts atoms by up to 0.01 Å, which is averaged out in the structure that is given."]}, "run_times": {"this_property": ["r²SCAN single point with electric field gradients, with its SCF unconverged, 5 runs (32 atoms, spin-polarised): from 12 min (135 k-points) to 45 min (75 k-points) on 16 vCPUs (AMD EPYC), summing to 2.0 h.", "r²SCAN single point with electric field gradients, 2 runs (32 atoms, 135 k-points, spin-polarised): 98 min to 2.1 h each on 32 vCPUs (Intel Xeon).", "r²SCAN single point with electric field gradients (32 atoms, 75 k-points, spin-polarised): 66 min on 16 vCPUs (AMD EPYC).", "r²SCAN single point, with its SCF unconverged (32 atoms, 128 k-points, spin-polarised): 14 min on 16 vCPUs (AMD EPYC).", "r²SCAN single point (32 atoms, 128 k-points, spin-polarised): 1.7 h on 32 vCPUs (Intel Xeon).", "Together these used 227 vCPU-hours."]}}